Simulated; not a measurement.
{"formula": "Ag3(NO3)2(N3)", "space_group": "Cmc2_1", "property": "Seebeck coefficient against doping and temperature", "of": {"carriers": "holes"}, "method": {"name": "Boltzmann equation at a constant relaxation time, on r²SCAN's bands with spin–orbit coupling", "program": "The DFT code and BoltzTraP2 26.3.1", "known_error": "In our only tests with gaps over 1 eV in r²SCAN, on three oxides and TiCoSb, whose gaps reach 2.2 eV, it fell short of all 14 measured coefficients, typically by a third. Our checks add no k-points between the lines that a note describes, so a value can occasionally be off by several times what they show, above all where many bands cross near an edge, as in a supercell."}, "notes": ["Each mass is that of one parabolic band with as many holes and the same conductivity or Seebeck coefficient.", "While one sign of carrier conducts, the coefficient depends on how the relaxation time changes with energy, and not on its length. The second set of values has scattering in proportion to the density of states, which in doped crystals missed measurements by more, nearly always falling short, and sometimes had the wrong sign.", "The highest power factor is sought among the dopings of 10¹⁷ to 10²¹ per cm³ that give the coefficient the carriers' own sign, and leave the Fermi level within 0.5 eV of the gap.", "Doping only moves the Fermi level in the static crystal's bands, which is crude at 10²¹ per cm³. Phonon drag and polarons are left out, and whether the crystal can be so doped or so heated isn't calculated.", "The remaining notes are on the crystal's structure and ground state.", "r²SCAN makes azides too stable beside N₂. So an azide can seem stable though the real one would release energy by giving off N₂.", "r²SCAN puts Cu's and Ag's filled d levels too high, so such a compound's gap is typically 0.8 to 1.5 eV too narrow, and can close."], "caution": "Some of these results are doubtful; see the notes after them.", "structure": {"cell": {"a": 13.205, "b": 5.857, "c": 9.278}, "sites": [["Ag", "4a", 0, 0.0774, 0], ["Ag", "8b", 0.1374, 0.4087, 0.4387], ["N", "4a", 0, 0.2939, 0.5876], ["N", "4a", 0, 0.3234, 0.713], ["N", "4a", 0, 0.3585, 0.8378], ["N", "8b", 0.1979, 0.1288, 0.1697], ["O", "8b", 0.1122, 0.1676, 0.2238], ["O", "8b", 0.2016, 0.0614, 0.0399], ["O", "8b", 0.2235, 0.3416, 0.7399]], "relaxed_in": "r²SCAN", "starting_structure": "a measured one from the Crystallography Open Database"}, "values": {"net_doping_per_cm3": [1e+18, 1e+19, 1e+20, 1e+21], "seebeck_coefficient_microvolt_per_K": {"300 K": [696, 498, 303, 122], "600 K": [764, 565, 367, 170], "900 K": [789, 591, 392, 192]}, "seebeck_coefficient_with_scattering_by_density_of_states_microvolt_per_K": {"300 K": [611, 414, 226, 98], "600 K": [720, 522, 325, 140], "900 K": [760, 562, 364, 168]}, "seebeck_coefficient_by_axis_microvolt_per_K": {"a": {"300 K": [644, 446, 250, 66], "600 K": [733, 535, 338, 156], "900 K": [802, 604, 407, 222]}, "b": {"300 K": [642, 444, 250, 74], "600 K": [734, 536, 339, 155], "900 K": [781, 582, 385, 192]}, "c": {"300 K": [704, 506, 311, 127], "600 K": [766, 568, 370, 171], "900 K": [789, 591, 392, 191]}}, "conductivity_over_relaxation_time_1e18_per_ohm_m_s": {"300 K": [0.0096, 0.096, 0.93, 7.9], "600 K": [0.0072, 0.071, 0.71, 6.4], "900 K": [0.0056, 0.056, 0.56, 5.1]}, "conductivity_over_relaxation_time_by_axis_1e18_per_ohm_m_s": {"a": {"300 K": [0.0017, 0.017, 0.16, 0.89], "600 K": [0.00087, 0.0086, 0.084, 0.66], "900 K": [0.00065, 0.0065, 0.064, 0.57]}, "b": {"300 K": [0.0021, 0.021, 0.2, 1.1], "600 K": [0.0011, 0.011, 0.11, 0.86], "900 K": [0.0008, 0.008, 0.079, 0.69]}, "c": {"300 K": [0.025, 0.25, 2.4, 22], "600 K": [0.019, 0.19, 1.9, 18], "900 K": [0.015, 0.15, 1.5, 14]}}, "fermi_level_below_the_valence_band_top_eV": {"300 K": [-0.14, -0.08, -0.02, 0.06], "600 K": [-0.35, -0.23, -0.11, 0.03], "900 K": [-0.57, -0.39, -0.21, -0.02]}, "conductivity_mass_in_electron_masses": {"300 K": [2.9, 2.9, 3.0, 3.6], "600 K": [3.9, 3.9, 4.0, 4.4], "900 K": [5.0, 5.0, 5.1, 5.5]}, "seebeck_mass_in_electron_masses": {"300 K": [4.8, 4.8, 4.9, 4.6], "600 K": [4.0, 4.0, 4.0, 3.7], "900 K": [3.3, 3.3, 3.3, 3.0]}, "highest_power_factor_over_relaxation_time_1e10_W_per_m_K2_s": {"300 K": 13, "600 K": 19, "900 K": 19}, "doping_at_that_power_factor_per_cm3": {"300 K": 5e+20, "600 K": 8e+20, "900 K": 1e+21}, "seebeck_coefficient_at_that_power_factor_microvolt_per_K": {"300 K": 172, "600 K": 186, "900 K": 195}, "gap_of_these_bands_eV": 2.41}, "ground_state": {"method": "r²SCAN", "program": "dft", "energy_above_hull_meV_per_atom": 168, "magnetic_order": "none"}, "notes_on_the_results": {"notes": ["The bands have a gap of 2.41 eV, against a gap of 2.45 eV without spin–orbit coupling.", "Within 0.3 eV of their top, the valence bands have maxima at the zone-boundary point k = (1, 0, 0) (one valley), at the zone-boundary point k = (0.5, 0.5, 0) (one valley, in one spin–orbit branch, 0.04 eV lower), at a point near k = (0.89, 0.22, 0) (2 valleys, in one spin–orbit branch, 0.13 eV lower) and at the zone-boundary point k = (1, 0, 0) (one valley, in one spin–orbit branch, 0.15 eV lower). Here k is in the reciprocal axes of the conventional cell. Valleys with a barrier of under 15 meV between them count as one. Where the coupling parts the spins, a valley that is named for a point may lie beside it. Where two bands cross, the interpolation can make the crossing look like a valley.", "The sums count the calculated bands' states within 1.2 eV of the band edges, with BoltzTraP2's limit on the Fermi function's argument (fd._FD_XMAX) set to 60. For the second set, our script finds the mean squared velocity at each energy in bins of 0.005 meV, on up to eight randomly shifted k-meshes.", "BoltzTraP2 interpolated the bands from 446 k-points that symmetry leaves distinct, and misses further points near the edges by about 1 meV. The crystal's lattice planes lie up to 9.3 Å apart, so each k-point near a band edge was put on a line of 12 across the zone, at right angles to those planes. As a check, the sums were repeated with lines of half as many, and with a Fourier series that is smoother from one line to the next, each time with other random shifts. That changes the given tables of Seebeck coefficients and conductivities by 4% or less, with a coefficient's size taken as at least 86 μV/K and at most 500.", "The values without an axis are for grains of all orientations side by side. It can conduct under 5% as well along a and along b as it does at best, so the coefficient there is of little use."]}, "run_times": {"this_property": ["r²SCAN+SOC single point with band energies, 3 runs (28 atoms, 45 k-points): from 49 s (bands at 21 k-points) to 4.3 min (bands at 139 k-points) on 16 vCPUs, summing to 6.8 min.", "r²SCAN+SOC single point with band energies, 2 runs (28 atoms, 45 k-points, bands at 148 k-points): 2.3 to 3.2 min each on 16 vCPUs (Intel Xeon).", "BoltzTraP2, band interpolation and Boltzmann transport, 3 runs (28 atoms, 32 bands): from 29 s (446 irreducible k-points) to 34 s (270 irreducible k-points) on 4 vCPUs (AMD EPYC), summing to 94 s.", "BoltzTraP2, band interpolation and search for valleys (28 atoms, 32 bands, 156 irreducible k-points): 3 s on 4 vCPUs (AMD EPYC).", "Together these used 3.4 vCPU-hours."]}}